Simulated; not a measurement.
{"formula": "K2CrHf2S6", "space_group": "C2/m", "property": "magnetic ordering temperature, exchange couplings and magnons", "method": {"name": "r²SCAN fit to collinear orders' energies, with a classical Monte Carlo", "program": "The DFT code and UppASD 6.0.2", "known_error": "On insulators in our tests, it came within a quarter of the measured ordering temperature for 8 of 17, and was mostly too high."}, "notes": ["These values belong to the calculated collinear order, which may well not be the real one, and another order would have others.", "The couplings are from the energies of collinear orders, with the relaxed crystal held. 10 runs were made, in cells of up to 22 atoms. The k-meshes have 36 to 45 points.", "They are fitted to E = −Σ J e·e over pairs of unit vectors, so a positive J favours parallel spins. There are 5 couplings, out to 9.4 Å, which take in those of longer bonds. They have as many terms as there are energies, so nothing tests the fit.", "The model leaves out anisotropy, which can hold a collinear order against a small gain.", "The Curie–Weiss temperature is much rougher than an ordering temperature, and can have the wrong sign where couplings compete.", "A coupling's neighbours are the number of such pairs that an atom of its first site has, on average.", "With the same couplings, quantum spins S would have mean-field and Curie–Weiss temperatures (S + 1)/S times as large as these classical ones.", "For Cr, Mn, Fe and Ni, r²SCAN's couplings are about 1.2 to 2.2 times too strong (judging by Alaei et al., arXiv:2504.15764). Classical spins order too low, which partly hides that in the temperature.", "The values leave out spin–orbit coupling.", "The remaining notes are on the crystal's structure and ground state.", "r²SCAN can choose the wrong magnetic order, or give one to a crystal that really has none."], "caution": "Some of these results are doubtful; see the notes after them.", "structure": {"cell": {"a": 6.371, "b": 11.167, "c": 7.765, "beta": 105.42}, "sites": [["K", "4g", 0, 0.1614, 0], ["Cr", "2c", 0, 0, 0.5], ["Hf", "4h", 0, 0.33, 0.5], ["S", "4i", 0.2673, 0, 0.3194], ["S", "8j", 0.2369, 0.1699, 0.6929]], "relaxed_in": "r²SCAN", "starting_structure": "a calculated one from the Alexandria database"}, "values": {"neel_temperature_K": null, "mean_field_temperature_K": 21, "curie_weiss_temperature_K": -9.3, "model_keeps_the_order": false, "magnon_bandwidth_meV": null, "mean_spins_with_what_they_induce_μB": {"Cr": 4.0}, "chief_couplings": [{"pair": "Cr–Cr", "distance_Å": 6.37, "neighbours": 2, "spins": "parallel", "J_meV": 0.75}, {"pair": "Cr–Cr", "distance_Å": 6.43, "neighbours": 4, "spins": "opposed", "J_meV": -0.96}, {"pair": "Cr–Cr", "distance_Å": 7.77, "neighbours": 2, "spins": "opposed", "J_meV": -0.14}, {"pair": "Cr–Cr", "distance_Å": 8.64, "neighbours": 2, "spins": "opposed", "J_meV": 0.13}, {"pair": "Cr–Cr", "distance_Å": 9.41, "neighbours": 4, "spins": "parallel", "J_meV": -0.01}]}, "ground_state": {"method": "r²SCAN", "program": "dft", "energy_above_hull_meV_per_atom": 0, "magnetic_order": "antiferromagnetic"}, "notes_on_the_results": {"notes": ["All of one atom's couplings add up to: Cr +5.32 meV. In such a sum each counts as positive where it favours this order. In the model, parallel spins lie 3.9 meV per spin above this order, with the structure held.", "Cooled in UppASD, the model ends in another collinear order, 0.02 meV per spin below this order. That gain is 0.8% of the cooled state's energy. In that state the Cr–Cr pairs at 7.77 Å that are opposed in this order have a mean cosine of +1.00, and the Cr–Cr pairs at 8.64 Å that are opposed in this order have a mean cosine of +1.00.", "In a classical Monte Carlo (UppASD) the cooled state orders at 7.7 K, against 21 K in mean field. Since that state isn't the collinear order that was calculated, only the mean-field figure, which is nearly the same for both, is given as a value. In one direction the order has next to no stiffness, so the Monte Carlo's figure depends much on the shape of the sample that was simulated, and isn't given as a value.", "The remaining notes are on the crystal's structure and ground state.", "Without a U, the gap in r²SCAN of a compound with moments on an open d shell can be several times too narrow."]}, "run_times": {"this_property": ["r²SCAN single point, 10 runs (22 atoms, spin-polarised): from 12 s to 50 s (both of those: 36 k-points) on 16 vCPUs (Intel Xeon), summing to 4.2 min.", "UppASD, classical Heisenberg Monte Carlo temperature scan with the model's ground state (2 spins and 14 couplings per cell, supercells of some thousands of spins): 16 s on 16 vCPUs (Intel Xeon).", "Together these used 71 vCPU-minutes."]}}